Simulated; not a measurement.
{"film": "amorphous In–Ga–Zn oxide (In:Ga:Zn = 5:1:6)", "defect": "an oxygen vacancy", "method": "Plane-wave PAW DFT in VASP 6.6.1, with the potentials In_d, Ga_d_GW, Zn, O and H, at 450 eV, in a periodic amorphous cell of about 72 metal atoms, made self-consistent at the one k-point (¼, ¼, ¼). Each run begins with a rough one in PBEsol, which in a charged cell gives a BRMIX warning, as it starts from neutral atoms. Every run is a single point at a structure that r²SCAN relaxed in our DFT code, in a cell that a learned potential had quenched. A defect's structure is a minimum from a search about one site. It needn't be the lowest there, nor its charge the stable one. The cell has one defect for about 100 O, and a uniform background cancels any charge. Its O are matched to the perfect film's by the least movement, which also names any vacant site, and a distance from the defect is from the nearest of that site and its H. r²SCAN and LAK are meta-GGAs, and HSE06 is a screened hybrid. A hyperfine coupling, as ESR or ENDOR sees it, is between the cell's one unpaired electron and a nucleus, with the atoms at rest, scalar relativity and no spin–orbit coupling. It has an isotropic (Fermi contact) part and a dipolar one, and its principal values include both. The core's polarisation is included for O, and left out for the metals. The nuclear g-factors are 5.586 for ¹H, −0.758 for ¹⁷O, 1.231 for ¹¹⁵In, 1.344 for ⁶⁹Ga and 0.350 for ⁶⁷Zn, from PySCF's table. An atom's spin is that within its own sphere, so the atoms' spins add up to less than one, and H's small sphere holds only about 37% of a neutral H atom's. The spread is the share of the atoms over which the spin lies, by the participation ratio of their spins' sizes. The pattern's standard deviation is that in field of all the ESR lines together, resolved splittings included, from the couplings of all the cell's In, Ga and H, taken as those isotopes, over all directions, at a g of 2 and in a much greater field. It isn't one line's width, and where one nucleus gives most of it, ESR may see separate lines. In, Ga and Zn count as bonded to O within 2.65, 2.35 and 2.5 Å, and to H within 2.45, 2.2 and 2.25, and H to O within 1.3. Sites with no such form, which can be most of them, give no value. Two sites that lead to one form count once, and a quantity is over those that have it in all its methods.", "film's_making": "The film is modelled by 7 cubic, periodic and stoichiometric cells of 162 atoms, with no surface and no hydrogen of their own. A learned potential cooled each from a melt, at 10 K/ps from 1,900 to 700 K, at no pressure. 1 more of this film's cells was dropped for beginning to crystallise. r²SCAN relaxed the cells to zero pressure, though a cube keeps a shear stress of about 1 GPa, and aged them: it put a vacancy (neutral, and +2) or a proton at each O, or a hydride beside each metal atom, relaxed, undid that and relaxed again, and kept any form that was over 0.04 eV lower with no O–O or metal–metal bond. A wider search can still find lower ones. A sputtered or ALD film isn't made so, and its structure may differ.", "known_errors": "Such a form is almost never the stable one, and many sites have none. Of about 2,100, 99% lay over the mean of the two neighbouring charges in HSE06, and a neutral H atom by 1.7 to 3.2 eV. In eight small radicals in r²SCAN, each element's largest principal values were on average within 3% of those of PySCF with all electrons. In another, whose spin lies in a p orbital of O, r²SCAN's isotropic part there was 50% too large, and HSE06's 4%. At a Zn with spin in its d shell, the core's term that is left out can exceed the isotropic coupling. In six defects' cells in r²SCAN, four k-points moved the largest isotropic coupling by at most 3%, though in three the gap closed, so a larger cell, which wasn't tried, might not hold the electron so. LAK's and HSE06's values are at r²SCAN's structure, and would differ at their own. No second code has repeated a film.", "lab_check": "Against the largest principal values at ten nuclei, of interstitial Zn in ZnSe, H in CaF₂, muonium in MgO and the radicals ZnH, GaO and InO, HSE06's median miss was 5%, with eight within 30%, which passes our bars of 15% and three quarters. r²SCAN's was 5%, and LAK's 6%. But the only Ga and In among them, in GaO and InO, were 46 and 68% too small in HSE06, 30 and 44% in r²SCAN, and 10 and 12% in LAK. We found no measured coupling of a vacancy, or in a film.", "summary_of": "Hyperfine couplings", "density_g/cm³": 6.14, "cells": 7, "the standard deviation of the whole ESR pattern at charge +1, in mT": {"values": 20, "how_many_of_those_are_of_a_form_that": {"is shallow in r²SCAN, and may ionise in a larger cell": 14, "is a separate and much higher structure": 1, "relaxes to another structure in HSE06": 1, "lies over another that a wider search found at its site": 1}, "mean": {"r²SCAN": 182.2, "LAK": 188.4, "HSE06": 199.8}, "standard_deviation": {"r²SCAN": 132.9, "LAK": 142.0, "HSE06": 143.6}, "least": {"r²SCAN": 17.7, "LAK": 13.0, "HSE06": 16.1}, "most": {"r²SCAN": 467.3, "LAK": 487.6, "HSE06": 489.1}}, "¹¹⁵In's isotropic coupling at the metal with the most spin at charge +1, in MHz": {"values": 11, "how_many_of_those_are_of_a_form_that": {"is shallow in r²SCAN, and may ionise in a larger cell": 7, "is a separate and much higher structure": 1, "relaxes to another structure in HSE06": 1}, "mean": {"r²SCAN": 2663, "LAK": 2804, "HSE06": 2939}, "standard_deviation": {"r²SCAN": 971, "LAK": 1029, "HSE06": 965}, "least": {"r²SCAN": 1313, "LAK": 1300, "HSE06": 1511}, "most": {"r²SCAN": 4551, "LAK": 4748, "HSE06": 4762}, "mean_by_the_atom's_neighbours,_or_for_a_hydroxyl's_H_by_its_O's": {"3 O (3 values)": {"r²SCAN": 3703, "LAK": 3927, "HSE06": 3927}, "4 O (7 values)": {"r²SCAN": 2183, "LAK": 2304, "HSE06": 2463}}}, "⁶⁷Zn's isotropic coupling at the metal with the most spin at charge +1, in MHz": {"values": 4, "how_many_of_those_are_of_a_form_that": {"is shallow in r²SCAN, and may ionise in a larger cell": 4}, "mean": {"r²SCAN": 192, "LAK": 193, "HSE06": 200}, "standard_deviation": {"r²SCAN": 52, "LAK": 56, "HSE06": 52}, "least": {"r²SCAN": 145, "LAK": 140, "HSE06": 154}, "most": {"r²SCAN": 257, "LAK": 259, "HSE06": 268}}, "⁶⁹Ga's isotropic coupling at the metal with the most spin at charge +1, in MHz": {"values": 5, "how_many_of_those_are_of_a_form_that": {"is shallow in r²SCAN, and may ionise in a larger cell": 3, "lies over another that a wider search found at its site": 1}, "mean": {"r²SCAN": 1237, "LAK": 1307, "HSE06": 1306}, "standard_deviation": {"r²SCAN": 684, "LAK": 735, "HSE06": 736}, "least": {"r²SCAN": 574, "LAK": 578, "HSE06": 599}, "most": {"r²SCAN": 2294, "LAK": 2428, "HSE06": 2420}}}